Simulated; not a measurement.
{"what": "Modifying a surface, as before an etch: added Cl, on Ge(111), with one Cl on each top Ge atom", "coverage": "2 Cl atoms in the cell, which is 1.6 per nm², or 2/9 for each (1×1) cell of the unreconstructed face", "series": "The coverage changes, through 2, 4, 6, 8 and 12 in the cell.", "method": "Plane-wave PAW DFT in our DFT code, with a smooth cutoff centred on 570 eV, a Γ-centred 3×3 mesh, a dipole correction, and Gaussian smearing of 0.02 eV, extrapolated to zero. Slabs and gases were relaxed in r²SCAN+rVV10. RPBE, rev-vdW-DF2 and HSE06 are single points on the r²SCAN+rVV10 structures and lattice, and of those only rev-vdW-DF2 has dispersion. The cell keeps the untreated lattice, so a modified layer can be strained. Energies have no zero-point, thermal or spin–orbit terms, and none is a barrier. Each slab's energy had a search for lower electronic states, spin-polarised ones included (a lighter one in HSE06). Each gas is the lowest of a few shapes, in each functional's own lowest spin, which needn't be the measured ground state.", "starting_surface": "Cl₉Ge₅₄H₉, over 124.7 Å². The slab was cut from the bulk crystal, with 3 bilayers and an H-capped back. The lowest bilayer and its H are held.", "search": "Basin hopping with short anneals, on the learned potentials PET-MAD-XS and PET-MAD-S (1.6), which have no spin, tried 3,974 structures, with the added atoms on the surface, in its bonds and beneath it. The lowest structures on like materials were also tried here, first on a learned potential. The surface's own atoms could move, but none was added or lost. A structure didn't count if a molecule had come off, if two like added atoms had bonded, if one lay among the held atoms, or if it stood over 6 Å above the starting top. DFT calculated 7 of them and relaxed 1, with PET-MAD-S choosing the optimiser's steps. The lowest in this cell needn't be the real surface's form, nor one that it can reach.", "known_errors": "This kind's check against measurements passed for structures, and missed for energies and levels. In r²SCAN+rVV10, 25 bond lengths of adatoms on metals, Si and Ge were off by a mean 1.3% (0.03 Å), and the commonest site was right in all 30 layers, though for I on Ni(100) the lowest structure was a rebuilt one, and not the measured overlayer. It overbound H, O, Cl and I on metals by a mean 12% of the bond to the free atom (0.41 eV in 14 cases, against a mark of 8%), and by 28% in the four with a halogen. On those 14, rev-vdW-DF2 erred by 12% and RPBE by 5%. They take the lowest calculated coverage, which can be below the measured one. In r²SCAN+rVV10, eight changes of a work function, ionisation energy or electron affinity were off by a mean 38% (0.51 eV, against a mark of 25%), and 11 of 12 measured signs were right. The largest error was 87% (2.6 eV), for O on diamond, where the search found a rebuilt layer that the real surface needn't have. No binding energy was checked on a semiconductor. Against nine measured enthalpies of reactions among main-group gases, the bare electronic energies were off by a mean 2% (0.16 eV) in r²SCAN+rVV10, 8% in RPBE, 5% in rev-vdW-DF2 and 2% in HSE06. Against four of tungsten's fluorides, which also lack spin–orbit coupling, r²SCAN+rVV10 overbound by a mean 7% (0.9 eV). Removal energies haven't been checked against measurements, and aren't etch rates. They can jump by several eV between coverages, with how well the hole heals. Of about 1,600 whose remaining atoms another calculation also reached, a fifth were over 10% lower with the rest in its lowest known form. RPBE's removal energies can be far below the others'. In one test each on Si, TiN and HfO₂, relaxing the slabs in RPBE at its own volume raised them by 1, 5 and 19% (up to 0.65 eV), which closed under a fifth of that difference. A second search, twice as hard and from another seed, ended over 0.05 eV a cell above or below the first in 3 of 78 plain overlayers, and in 33 of 76 rebuilt layers. Those 33 differed by a median 3% of the mean reaction energy (0.04 eV), and four by over 10%. On the same structures and one k-point, VASP differed from our DFT code by a mean 0.7% in both 173 reaction energies (0.01 eV) and 100 removal energies (0.03 eV). Lower structures can still have been missed. A rebuilt layer's shift of levels depends on the structure that its search ended in, which all the methods share. In 76 such layers a second search moved it by a mean 22% (0.24 eV) in r²SCAN+rVV10, and by up to 2 eV, with a change of sign. It moved 78 plain overlayers' shifts by a mean 4%, and seven of those by 0.05 to 0.5 eV. ", "lowest_structure_in_r²SCAN+rVV10": "Back bonds broken in the cell: 1. Added atoms that lie beneath a neighbour: 0. Atoms other than H, N, O, S and halogens that lie over 1.2 Å from the starting places that they best match: 1 Ge (up to 2.0 Å; 1 lifted by over 1.5 Å, and at most 2.0).", "reaction_energies_eV (negative is downhill)": [{"reaction": "1/2 Cl₂(g) → Cl(surface)", "mean_from_the_starting_surface": {"r²SCAN+rVV10": -0.58, "RPBE": -0.16, "rev-vdW-DF2": -0.63, "HSE06": -0.3}, "methods_on_its_sign": "they agree"}, {"reaction": "Cl(g) → Cl(surface)", "mean_from_the_starting_surface": {"r²SCAN+rVV10": -1.89, "RPBE": -1.45, "rev-vdW-DF2": -2.04, "HSE06": -1.6}, "methods_on_its_sign": "they agree"}, {"reaction": "HCl(g) → Cl(surface) + 1/2 H₂(g)", "mean_from_the_starting_surface": {"r²SCAN+rVV10": 0.38, "RPBE": 0.75, "rev-vdW-DF2": 0.23, "HSE06": 0.68}, "methods_on_its_sign": "they agree"}], "taking_off_an_atom": {"about": "The energy to take one atom of the surface into the gas, alone or with ligands from within 5 Å. PET-MAD-S ranked up to 12 unlike atoms that have enough within that reach, mostly with only their own and the nearest others, and DFT relaxed what the easiest of those left behind. That had no further search, so each value is an upper bound on its reaction's energy in this cell. A lone atom was taken from a modified site. Bonds and moves are net changes, since a like atom can drop into the hole. Only these products were tried.", "from_this_surface": [{"leaves_as": "GeCl(g)", "its_unpaired_electrons_in_r²SCAN+rVV10": 1, "energy_eV": {"r²SCAN+rVV10": 3.86, "RPBE": 2.23, "rev-vdW-DF2": 3.08, "HSE06": 3.51}, "methods_on_the_sign": "they agree", "bonds_cut": {"Ge–Ge": 3}, "net_bonds_gained_by_the_rest": {"Ge–Cl": 1}, "its_ligands": "It had 1 of its 1 ligand already.", "atoms_tried": 4, "largest_move_of_the_rest_Å": 1.61, "doubts": ["Some of these results are doubtful; see the notes after them."], "notes_on_the_results": {"doubts": ["It has little or no gap in r²SCAN+rVV10, and the mesh was chosen for a slab with one."]}}, {"leaves_as": "GeCl₂(g)", "its_unpaired_electrons_in_r²SCAN+rVV10": 0, "energy_eV": {"r²SCAN+rVV10": 1.36, "RPBE": -0.31, "rev-vdW-DF2": 0.84, "HSE06": 0.82}, "methods_on_the_sign": "they disagree, though the two with dispersion agree", "bonds_cut": {"Ge–Ge": 3, "Ge–Cl": 1}, "net_bonds_gained_by_the_rest": {"Ge–Ge": 1}, "its_ligands": "It had 1 of its 2 ligands, and took 1 from other atoms.", "atoms_tried": 4, "largest_move_of_the_rest_Å": 2.68, "doubts": ["Some of these results are doubtful; see the notes after them."], "notes_on_the_results": {"doubts": ["It has little or no gap in r²SCAN+rVV10, and the mesh was chosen for a slab with one."]}}, {"leaves_as": "GeCl₄(g)", "its_unpaired_electrons_in_r²SCAN+rVV10": 0, "energy_eV": {"r²SCAN+rVV10": 1.59, "RPBE": -0.66, "rev-vdW-DF2": 1.06, "HSE06": 0.8}, "methods_on_the_sign": "they disagree, though the two with dispersion agree", "bonds_cut": {"Ge–Ge": 3, "Ge–Cl": 3}, "net_bonds_gained_by_the_rest": {"Ge–Ge": 1}, "its_ligands": "It had 1 of its 4 ligands, and took 3 from other atoms.", "atoms_tried": 4, "largest_move_of_the_rest_Å": 1.98, "doubts": ["Some of these results are doubtful; see the notes after them."], "notes_on_the_results": {"doubts": ["It has little or no gap in r²SCAN+rVV10, and the mesh was chosen for a slab with one."]}}], "from_the_starting_surface": [{"leaves_as": "GeCl(g)", "its_unpaired_electrons_in_r²SCAN+rVV10": 1, "energy_eV": {"r²SCAN+rVV10": 4.72, "RPBE": 2.79, "rev-vdW-DF2": 3.57, "HSE06": 4.5}, "methods_on_the_sign": "they agree", "bonds_cut": {"Ge–Ge": 3}, "its_ligands": "It had 1 of its 1 ligand already.", "atoms_tried": 1, "largest_move_of_the_rest_Å": 0.38, "doubts": ["Some of these results are doubtful; see the notes after them."], "notes_on_the_results": {"doubts": ["It has little or no gap in r²SCAN+rVV10, and the mesh was chosen for a slab with one."]}}]}, "the_modified_layer": {"about": "All in r²SCAN+rVV10, as means over each group. For the surface's own atoms, two numbers are the values before and after the modification. Bonds are judged by distance. A back bond joins two of the starting surface's atoms, other than H and terminal groups, and counts as broken once it's 25% longer or another atom has gone into it. ICOHP (more negative for a stronger covalent bond, and not a bond energy) and the bond order ICOBI come from our DFT code's own, still provisional projection, and compare only between bonds of the same elements. Bader's charges are left out where their basins are in doubt. Löwdin's depend on the projection, and show only trends.", "added_atoms": [{"atoms": "2 Cl, bonded to 1 Ge", "height_over_those_Å": 2.17, "Bader_charge_e": -0.58, "Löwdin_charge_e": -0.2, "Cl–Ge": {"length_Å": 2.166, "range_Å": [2.14, 2.2], "ICOHP_eV": -6.05, "ICOBI": 0.81}}], "lowest_and_highest_added_atom_over_the_starting_top_Å": [-3.68, 1.21], "mean_distance_to_the_nearest_like_added_atom_Å": {"Cl": 4.89}, "the_surface's_atoms": [{"atoms": "1 Ge, bonded to 1 Cl of the added atoms", "rise_Å": -0.5, "Bader_charge_e": [-0.01, 0.36], "change_of_Löwdin_charge_e": 0.25, "back_bonds_an_atom": {"before": 4.0, "kept": 3.0, "broken": 1.0}, "kept_back_bonds": {"to": "Ge", "length_Å": [2.45, 2.418], "ICOHP_eV": [-5.23, -5.42], "ICOBI": [0.887, 0.884]}}, {"atoms": "1 lifted Ge, bonded to 1 Cl of the added atoms", "rise_Å": 2.0, "Bader_charge_e": [-0.01, 0.63], "change_of_Löwdin_charge_e": 0.35, "back_bonds_an_atom": {"before": 4.0, "kept": 3.0, "broken": 1.0}, "kept_back_bonds": {"to": "Ge", "length_Å": [2.436, 2.509], "ICOHP_eV": [-5.28, -4.78], "ICOBI": [0.861, 0.779]}}], "broken_back_bonds_in_the_cell": 1}, "levels_eV": {"about": "The edges are the highest filled and lowest empty levels on the mesh, from the vacuum over the top face. The whole slab's are often states of its untreated back, so the upper half's take only levels with a third or more of their weight above about the starting slab's middle, and can jump by 1 eV or more as a level crosses that share. They are a thin slab's, which may be surface states, and aren't the bulk's ionisation energy or electron affinity.", "edges": {"r²SCAN+rVV10": {"before": {"whole_slab": [-6.13, -5.42], "upper_half": [-6.13, -5.42]}, "after": {"whole_slab": [-6.25, -5.64], "upper_half": [-6.25, -5.64]}}, "HSE06": {"before": {"whole_slab": [-6.38, -5.29], "upper_half": [-6.38, -5.29]}, "after": {"whole_slab": [-6.52, -5.53], "upper_half": [-6.52, -5.53]}}}, "rise_of_the_vacuum_level_over_the_held_atoms'_potential": {"r²SCAN+rVV10": 0.16, "RPBE": 0.13, "rev-vdW-DF2": 0.13, "HSE06": 0.18}}, "other_structures": {"others_that_r²SCAN+rVV10_relaxed_to_within_0.01_to_0.2_eV_a_cell": 0}, "structure": {"about": "Relaxed in r²SCAN+rVV10, in Cartesian Å, and without its 27 deepest atoms.", "cell": [[12.0, 0.0, 0.0], [-6.0, 10.392, 0.0], [0.0, 0.0, 30.0]], "added": ["Cl 6.00 1.15 14.20", "Cl 6.00 1.16 9.31"], "others": ["Cl 6.00 4.45 13.29", "Cl -2.86 9.90 13.28", "Cl 2.86 9.89 13.28", "Cl 2.09 3.41 13.03", "Cl 0.00 7.04 13.03", "Cl 9.91 3.41 13.03", "Cl 3.75 6.78 13.01", "Cl -3.75 6.78 13.01", "Cl 0.00 0.29 13.01", "Ge 6.00 1.15 12.06", "Ge 6.00 3.55 11.33", "Ge -2.08 10.35 11.33", "Ge 2.08 10.35 11.33", "Ge 3.96 6.90 10.87", "Ge -3.96 6.90 10.87", "Ge 0.00 0.05 10.87", "Ge 2.01 3.46 10.87", "Ge 0.00 6.94 10.87", "Ge 9.99 3.46 10.87", "Ge 6.00 8.08 10.20", "Ge 4.05 4.56 10.14", "Ge 7.95 4.56 10.14", "Ge -1.97 8.15 10.14", "Ge 2.08 1.14 10.14", "Ge 1.97 8.15 10.14", "Ge 9.92 1.14 10.14", "Ge 0.00 4.62 10.12", "Ge 6.00 8.08 7.71", "Ge 4.03 4.62 7.67", "Ge 7.97 4.62 7.67", "Ge 2.01 8.11 7.67", "Ge -2.01 8.11 7.67", "Ge 2.02 1.13 7.67", "Ge 9.98 1.13 7.67", "Ge 0.00 4.62 7.66", "Ge 6.00 1.15 7.12", "Ge 2.01 5.78 6.84", "Ge -2.01 5.78 6.84", "Ge 0.00 2.30 6.84", "Ge 6.00 5.79 6.81", "Ge 4.01 9.23 6.81", "Ge -4.01 9.23 6.81", "Ge 0.00 9.16 6.75", "Ge 3.93 2.35 6.75", "Ge 8.07 2.35 6.75"]}, "run_times": ["r²SCAN+rVV10 relaxation of the starting surface in our DFT code, with other functionals' single points (72 atoms): 1,646 s on 16 vCPUs (AMD EPYC 9755).", "r²SCAN+rVV10 relaxations of a gas in our DFT code, with other functionals' single points, 7 runs (1 to 5 atoms): 29 to 471 s each on 8 vCPUs (AMD EPYC).", "relaxations with the treatment undone, on the learned potential PET-MAD-S (1.6): 30 s on 16 vCPUs (Intel Xeon 6975P-C).", "r²SCAN+rVV10 relaxations of the surfaces that products leave behind, in our DFT code, with other functionals' single points, 3 runs (70 to 72 atoms): 3,353 to 14,870 s each on 16 vCPUs (AMD EPYC, AMD EPYC 9755, Intel Xeon).", "HSE06 single points in our DFT code, from r²SCAN+rVV10's states, 2 runs (69 to 70 atoms): 119 to 186 s each on one H100.", "basin hopping on the learned potentials PET-MAD-XS and PET-MAD-S (1.6), 2 runs (74 atoms): 659 to 721 s each on 16 vCPUs (AMD EPYC).", "r²SCAN+rVV10 relaxations of a coverage's candidates in our DFT code, with other functionals' single points (74 atoms): 2,132 s on 16 vCPUs (AMD EPYC 9755).", "relaxations with a learned potential, and not DFT (74 atoms): 1 s on one shared H100."]}